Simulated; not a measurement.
{"fragment": "AlHCp", "formula": "AlC5H6", "abbreviations": {"Cp": "cyclopentadienyl, C5H5"}, "face": "η₂-CuAl(001)", "about": "Part of a network of reactions for the thermal atomic layer deposition of CuAl on itself. The slab was cut from the crystal at rev-vdW-DF2's lattice (a = 12.064, b = 4.085, c = 6.914 Å), and is 11.3 Å thick, with its lowest 70% of atoms held and Al and Cu outermost. That cell is monoclinic, with β = 124.9°. In rev-vdW-DF2 it had the lowest surface energy of 43 endings of 6 low-index faces that aren't polar, each in its smallest cell, at chemical potentials midway between those of the film's equilibria with its two neighbouring solids. In rev-vdW-DF2's tests of this slab with Cl, CO and an adatom, a finer k-mesh than the energies' moved an energy of adsorption by up to 0.02 eV (1.6%), a wider cell (where the site was the same) by 0.01 eV (1.1%), and more held layers by 0.05 eV (3.6%), where the percentages are of those energies' mean size. The film is taken to be this form of the crystal, though it may grow in another, or be amorphous.", "method": "Plane-wave PAW DFT. rev-vdW-DF2 made the structures and vibrations, from starts that learned potentials proposed, and r²SCAN+rVV10, optB88-vdW and RPBE are single points on those structures. optB88-vdW is close kin to rev-vdW-DF2, so their agreement shows little, and RPBE has no dispersion, so it binds large fragments too weakly. A star marks what is adsorbed. Each fragment is alone in its cell on a clean face, where a film that grows is crowded and rough. Energies are electronic, with no zero-point energy unless they say so. The slab is Al60Cu55, with its lowest 80 atoms held, in a cell of 1.23 nm² by 30 Å, with a dipole correction. Its k-mesh is 2×2 shifted for structures and 3×3 shifted for energies, which are extrapolated from a Gaussian smearing of 0.2 eV. Each energy had a search for lower electronic states. rev-vdW-DF2's also tested for a magnet, and the other methods have spin only where it found one. Free molecules and solids were relaxed in rev-vdW-DF2 too, in cells and meshes of their own, and each method has one cutoff for them and the slab. Atoms count as bonded within 1.22 times the sum of their covalent radii plus 0.1 Å, and hollows of different stacking aren't told apart. Wavenumbers are with the slab held still, so by the reduced mass the stretch of a bond to one of its atoms is too low, by up to about half where that atom is much the lighter.", "search": "The learned potential PET-MAD relaxed 112 starts, which were made by docking it at random sites. It then tried 96 changes to the lowest. Another learned potential relaxed 144 more starts. DFT relaxed 5 of the proposed structures.", "known_errors": ["Against 9 binding energies of H, O and small molecules on Ru, Rh and Ir, derived from measurements, the mean absolute error was 0.33 eV (29% of the mean size) in rev-vdW-DF2, 0.49 (43%) in r²SCAN+rVV10, 0.33 (29%) in optB88-vdW and 0.29 (25%) in RPBE. In rev-vdW-DF2, all of them were too strong. RPBE's error is mostly that of NH₃ and two alkanes, which it binds too weakly or not at all. In rev-vdW-DF2, 7 differences between them of over 0.2 eV (0.61 on average) were 25% off, and 100% had the right sign. So rev-vdW-DF2 missed our pass mark (0.2 eV and 25%, with differences under 50% off and 85% right in sign). Trends between faces are barely tested. No measured case had a halogen, a precursor or a large ligand, or was on Mo or a compound.", "In all 26 whole reactions that were checked against tabulated enthalpies (of metal halides, carbonyls and RuO₄), all four methods put the way from the gaseous precursor to the film too far uphill, by a mean 1.6 to 1.9 eV a molecule (47% to 57% of the mean size). Their spread doesn't show this error, and how it's shared among the steps is unknown.", "A random 75 early fragments were searched again, about three times as hard and from another seed. In rev-vdW-DF2 that found a state over 0.1 eV lower (3% of a mean formation energy) in 6 of them, by at most 0.8 eV. The larger ones among them had had about 50 to 65 starts on PET-MAD, where later ones have 112."], "first_starts_that_became_something_else_on_PET-MAD": {"Al(Cp)* + H*": 2, "AlH([CH]1[CH][CH]2[CH][CH]12)*": 1, "Al(CpH)*": 1}, "formation_energy_eV": {"reaction": "Al(solid) + 5 CH4(g) → AlH(Cp)* + 7 H2(g)", "rev-vdW-DF2": 4.87, "r²SCAN+rVV10": 5.64, "optB88-vdW": 4.64, "RPBE": 6.19, "range": "1.55 eV, 29% of their mean size (1.00 eV without RPBE)", "signs": "agree"}, "in_rev-vdW-DF2": {"bonded": "Al to 3 Al and 2 Cu; H to 1 Al", "bonds_to_the_slab_Å": {"Al1–Cu(s)": [2.56, 2.88], "Al1–Al(s)": [2.56, 2.7, 2.96], "H12–Al(s)": [1.74]}, "own_bonds_Å": {"Al1–C2": 2.07, "C2–C4": 1.46, "C4–C6": 1.39, "C6–C8": 1.43, "C2–C10": 1.45, "C8–C10": 1.39, "Al1–H12": 1.75}, "bader_charge_e": "not given, as its basins were doubtful", "work_function_eV": {"clean": 4.09, "with_it": 4.12}, "d_band_centre_of_the_bonded_atoms_when_clean_eV": -3.59, "largest_move_of_a_slab_atom_Å": 0.31, "wavenumbers_cm-1": "31 54 65 93 128 155 190 228 398 522 581 628 718 738 751 815 817 847 882 971 983 1047 1060 1080 1104 1233 1298 1367 1400 1435 1463 3056 3099 3111 3125 3132", "poses_and_their_eV_above_it_on_the_structures_mesh": [["Al to 3 Al and 2 Cu; H to 1 Al", 0.0], ["Al to 2 Al; H to 1 Al", 0.1], ["Al to 2 Al and 1 Cu; H to 1 Al", 0.18], ["Al to 1 Al and 1 Cu; H to 1 Al", 0.24]], "structure_Å": "Al1 0.00 0.00 1.61; C2 -0.72 -0.04 3.55; H3 0.16 0.17 4.16; C4 -1.76 0.96 3.31; H5 -1.61 2.04 3.32; C6 -2.98 0.29 3.15; H7 -3.94 0.76 2.94; C8 -2.75 -1.11 3.29; H9 -3.51 -1.88 3.20; C10 -1.40 -1.32 3.55; H11 -0.92 -2.28 3.73; H12 0.83 1.54 1.64; Cu(s) 0.04 0.22 -1.26; Al(s) 1.22 2.23 0.09; Cu(s) -1.08 -1.64 -0.02; Al(s) -2.15 0.63 0.10; Al(s) 1.55 -1.49 0.21"}, "run_times": ["a search for a fragment's poses with the learned potential PET-MAD (127 atoms): 920 s on 16 vCPUs (Intel Xeon).", "relaxations with a learned potential, and not DFT (127 atoms): 29 s on one shared H100.", "rev-vdW-DF2 relaxation of a slab, 6 runs (115 to 127 atoms): 109 to 2,337 s each on 16 vCPUs (AMD EPYC, Intel Xeon).", "rev-vdW-DF2 single point on a slab, with a search for lower electronic states, 3 runs (115 to 127 atoms): 36 to 655 s each on 16 vCPUs (AMD EPYC, Intel Xeon).", "r²SCAN+rVV10 single point on a slab, with a search for lower electronic states, 2 runs (115 to 127 atoms): 228 to 509 s each on 16 vCPUs (AMD EPYC, Intel Xeon).", "optB88-vdW single point on a slab, with a search for lower electronic states, 2 runs (115 to 127 atoms): 104 to 135 s each on 16 vCPUs (Intel Xeon).", "RPBE single point on a slab, with a search for lower electronic states, 2 runs (115 to 127 atoms): 85 to 108 s each on 16 vCPUs (AMD EPYC, Intel Xeon).", "rev-vdW-DF2 force constants of an adsorbate by finite differences in the DFT code, 2 runs (127 atoms): 949 to 1,002 s each on 16 vCPUs (AMD EPYC, Intel Xeon)."]}